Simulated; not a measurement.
{"material": "amorphous BaSiO₃ on SiGe", "family": "amorphous insulators on silicon, germanium and other cubic channels", "design": {"channel": "SiGe", "host": "Ba", "guest": "Si", "share": 0.5, "nitrogen": 0}, "what": "one cell of amorphous BaSiO₃", "formula": "Ba21O63Si21", "method": "Quenched from the melt with the learned potential PET-MAD, which also gave the vibrations, and relaxed with its cell in r²SCAN (our DFT code). The gap with vibrations is from one snapshot, so its difference from the gap at rest is noisy. A gap is at Γ. It passes over one filled level for every 20 anions, and up to as many empty ones that are spread over fewer than ten atoms. The optical permittivity is from r²SCAN in VASP.", "check_against_measurements": {"summary": "This method failed its check, against internal photoemission from one group on 12 channels and photoemission from seven groups on silicon. Between channels, a change in the insulator's conduction edge over the channel's valence edge was 0.68 eV off (root mean square), where 0.5 was allowed and predicting no change gives 0.70. A change of insulator was 0.69 eV off for electrons, against 0.64, and 0.87 for holes, against 0.92. Without silica, both were about twice as far off as predicting no change. Against internal photoemission, the conduction edges of insulators other than silica lay 0.5 eV too low on silicon, on average, and 0.5 eV too high on germanium. Barriers for holes were 0.7 eV too high on average, and Al₂O₃'s and HfO₂'s on silicon 0.9 to 2.3 eV too high. Nine of the alloy channels weren't compared, SiGe among them. The channel's gap, which the barrier for electrons subtracts, is unchecked, as are the density, the permittivity and the bonds.", "properties": {}}, "caveats": ["By our own rule, a cell is partly crystallised if its cations' strongest Bragg peak is over half a perfect crystal's. Glassy ones have 0.15 to 0.4 of it, and some lie between.", "The hybrid's gaps of these glasses can miss those of real films by about 2 eV either way. Silica's is 9.9 eV against a measured 8.9 (Afanas'ev and Stesmans, 2000)."], "quench_ps": 14.1, "partly_crystallised": false, "density_g_cm3": 4.001, "optical_permittivity_zz": 2.694, "gap_ev": {"r2scan": 3.891, "hse06": 4.831, "dielectric_dependent_pbe0": 6.597, "dielectric_dependent_pbe0_with_vibrations": 6.417}, "cations": {"Ba": {"anions_around": 6.238, "median_bond_angstrom": 2.739}, "Si": {"anions_around": 4.0, "median_bond_angstrom": 1.633}}, "largest_force_left_ev_angstrom": 0.043, "structure_from_learned_potential": {"lattice_angstrom": [[12.328, 0.0, 0.0], [0.0, 12.328, 0.0], [0.0, 0.0, 12.328]], "sites_fractional": [["O", 0.7625, 0.0624, 0.6865], ["Ba", 0.422, 0.6641, 0.0449], ["Ba", 0.23, 0.9533, 0.9231], ["Si", 0.7011, 0.5265, 0.6262], ["Ba", 0.7067, 0.7445, 0.8411], ["O", 0.7298, 0.9325, 0.2215], ["O", 0.2167, 0.7031, 0.0835], ["Ba", 0.1, 0.2325, 0.7674], ["O", 0.7864, 0.4201, 0.9787], ["O", 0.4501, 0.5637, 0.7766], ["Ba", 0.3834, 0.9987, 0.5796], ["O", 0.27, 0.289, 0.1458], ["O", 0.9611, 0.2626, 0.3169], ["Ba", 0.4965, 0.0089, 0.1303], ["O", 0.8158, 0.7886, 0.4654], ["O", 0.1349, 0.9258, 0.353], ["O", 0.9122, 0.4711, 0.2727], ["O", 0.9122, 0.9268, 0.104], ["O", 0.9258, 0.1957, 0.6536], ["Ba", 0.9692, 0.3822, 0.4961], ["O", 0.766, 0.3162, 0.2372], ["O", 0.4871, 0.8301, 0.4991], ["Ba", 0.9286, 0.8811, 0.3326], ["O", 0.1723, 0.1098, 0.0993], ["O", 0.8878, 0.0345, 0.5046], ["O", 0.6053, 0.9314, 0.7741], ["O", 0.3743, 0.3469, 0.6058], ["Si", 0.8988, 0.5767, 0.1921], ["O", 0.3752, 0.6722, 0.6008], ["O", 0.7683, 0.6069, 0.1816], ["O", 0.1099, 0.597, 0.8687], ["Si", 0.7825, 0.9107, 0.1034], ["Si", 0.3407, 0.3884, 0.2016], ["Si", 0.3966, 0.6772, 0.7301], ["O", 0.2876, 0.695, 0.7984], ["O", 0.9451, 0.5345, 0.07], ["O", 0.483, 0.7709, 0.7623], ["O", 0.6349, 0.1191, 0.8563], ["Si", 0.3932, 0.7429, 0.4848], ["O", 0.4118, 0.6567, 0.3904], ["Ba", 0.6244, 0.3799, 0.0954], ["Si", 0.2898, 0.2539, 0.5688], ["O", 0.1078, 0.8071, 0.8247], ["O", 0.2778, 0.8052, 0.4606], ["O", 0.1705, 0.9564, 0.5683], ["O", 0.9351, 0.6317, 0.5604], ["Si", 0.2614, 0.1935, 0.05], ["Ba", 0.7865, 0.3155, 0.7973], ["O", 0.7221, 0.642, 0.5704], ["Si", 0.9104, 0.4135, 0.0102], ["Si", 0.422, 0.1955, 0.3435], ["Ba", 0.3096, 0.4851, 0.4671], ["O", 0.0701, 0.7782, 0.4886], ["O", 0.7821, 0.4311, 0.6043], ["Si", 0.8376, 0.1249, 0.5847], ["Si", 0.5507, 0.4857, 0.7434], ["O", 0.5848, 0.7249, 0.1774], ["Ba", 0.982, 0.1146, 0.0227], ["O", 0.354, 0.1901, 0.4628], ["O", 0.5703, 0.4918, 0.6076], ["Si", 0.0645, 0.6563, 0.5456], ["Si", 0.834, 0.7202, 0.5731], ["O", 0.1261, 0.6644, 0.6612], ["O", 0.7592, 0.2055, 0.5185], ["O", 0.5512, 0.1133, 0.6643], ["Si", 0.6408, 0.0559, 0.7378], ["Ba", 0.1886, 0.6727, 0.2784], ["O", 0.5557, 0.3687, 0.7937], ["O", 0.4869, 0.8647, 0.954], ["Ba", 0.4197, 0.2089, 0.826], ["O", 0.365, 0.1069, 0.2694], ["O", 0.6162, 0.1642, 0.0657], ["Ba", 0.1718, 0.4611, 0.0051], ["Ba", 0.6301, 0.7433, 0.3761], ["Si", 0.6834, 0.6814, 0.1049], ["Ba", 0.7478, 0.1304, 0.3274], ["Ba", 0.576, 0.2839, 0.5445], ["Ba", 0.9961, 0.9412, 0.6915], ["O", 0.9705, 0.6788, 0.2254], ["O", 0.3681, 0.1246, 0.0159], ["O", 0.2261, 0.2617, 0.9413], ["Si", 0.6975, 0.1158, 0.9768], ["Ba", 0.1594, 0.1403, 0.3153], ["O", 0.4071, 0.325, 0.3026], ["O", 0.8051, 0.1826, 0.9562], ["Si", 0.4857, 0.8912, 0.827], ["O", 0.6736, 0.546, 0.7591], ["O", 0.7604, 0.7839, 0.0583], ["O", 0.1145, 0.5638, 0.4712], ["O", 0.2778, 0.1678, 0.6664], ["Ba", 0.0284, 0.7399, 0.0163], ["O", 0.6379, 0.6174, 0.002], ["O", 0.7226, 0.9866, 0.009], ["O", 0.3913, 0.9709, 0.7893], ["O", 0.0723, 0.0536, 0.8506], ["Si", 0.164, 0.875, 0.4694], ["O", 0.5481, 0.1747, 0.3651], ["O", 0.1763, 0.2997, 0.5206], ["Si", 0.1516, 0.6894, 0.7893], ["Si", 0.8933, 0.3405, 0.237], ["O", 0.2561, 0.473, 0.2534], ["O", 0.9433, 0.3311, 0.1129], ["O", 0.8445, 0.7787, 0.688], ["O", 0.4171, 0.4454, 0.1123], ["O", 0.9886, 0.3765, 0.9133]]}, "structure_after_r2scan": {"lattice_angstrom": [[13.006, 0.3, 0.202], [0.3, 12.304, 0.046], [0.202, 0.046, 11.632]], "sites_fractional": [["O", 0.7472, 0.0422, 0.6726], ["Ba", 0.4436, 0.6517, 0.1237], ["Ba", 0.2239, 0.9368, 0.93], ["Si", 0.7247, 0.5263, 0.6407], ["Ba", 0.6877, 0.7332, 0.8667], ["O", 0.72, 0.9254, 0.2463], ["O", 0.1619, 0.7927, 0.0636], ["Ba", 0.0919, 0.2129, 0.7569], ["O", 0.7935, 0.4045, 0.9667], ["O", 0.4632, 0.5626, 0.7543], ["Ba", 0.3675, 0.0014, 0.5847], ["O", 0.2872, 0.3044, 0.1168], ["O", 0.982, 0.2598, 0.317], ["Ba", 0.4881, 0.0138, 0.1337], ["O", 0.8415, 0.8059, 0.5162], ["O", 0.1311, 0.9109, 0.3432], ["O", 0.9358, 0.4641, 0.268], ["O", 0.8888, 0.9211, 0.1109], ["O", 0.9102, 0.1612, 0.6476], ["Ba", 0.9841, 0.4052, 0.4921], ["O", 0.791, 0.3173, 0.2424], ["O", 0.4664, 0.8463, 0.4543], ["Ba", 0.9302, 0.8775, 0.3384], ["O", 0.166, 0.1317, 0.1159], ["O", 0.856, 0.0389, 0.4668], ["O", 0.6001, 0.9225, 0.7732], ["O", 0.3631, 0.3665, 0.5993], ["Si", 0.9086, 0.5692, 0.1839], ["O", 0.3998, 0.6702, 0.5667], ["O", 0.7835, 0.5881, 0.1977], ["O", 0.1421, 0.6011, 0.871], ["Si", 0.7678, 0.9002, 0.1188], ["Si", 0.3483, 0.3971, 0.1832], ["Si", 0.4104, 0.6768, 0.7063], ["O", 0.3024, 0.6997, 0.7734], ["O", 0.9398, 0.5272, 0.0494], ["O", 0.4866, 0.7714, 0.7385], ["O", 0.6341, 0.1108, 0.8581], ["Si", 0.3815, 0.7571, 0.4544], ["O", 0.368, 0.6849, 0.3428], ["Ba", 0.6446, 0.3796, 0.1037], ["Si", 0.2894, 0.2695, 0.5715], ["O", 0.1184, 0.8019, 0.7878], ["O", 0.2699, 0.8201, 0.4889], ["O", 0.1523, 0.9906, 0.5528], ["O", 0.9557, 0.6373, 0.5954], ["Si", 0.2555, 0.1927, 0.0464], ["Ba", 0.7816, 0.2874, 0.7841], ["O", 0.7476, 0.6507, 0.6072], ["Si", 0.912, 0.4056, 0.9909], ["Si", 0.4089, 0.2051, 0.3381], ["Ba", 0.2893, 0.5054, 0.4536], ["O", 0.0719, 0.7933, 0.5169], ["O", 0.8155, 0.4402, 0.62], ["Si", 0.8176, 0.1161, 0.5727], ["Si", 0.5631, 0.4816, 0.733], ["O", 0.6085, 0.7055, 0.2436], ["Ba", 0.9806, 0.1023, 0.0442], ["O", 0.3573, 0.1946, 0.4707], ["O", 0.6088, 0.4935, 0.5946], ["Si", 0.0722, 0.6619, 0.5482], ["Si", 0.8543, 0.722, 0.6197], ["O", 0.1583, 0.6336, 0.6437], ["O", 0.7379, 0.2113, 0.5305], ["O", 0.544, 0.1053, 0.6597], ["Si", 0.6321, 0.0458, 0.7335], ["Ba", 0.17, 0.7049, 0.2458], ["O", 0.5563, 0.3592, 0.7716], ["O", 0.4947, 0.839, 0.9562], ["Ba", 0.4172, 0.2108, 0.8287], ["O", 0.3541, 0.116, 0.2673], ["O", 0.6236, 0.1587, 0.08], ["Ba", 0.1524, 0.4424, 0.9994], ["Ba", 0.6553, 0.7971, 0.4265], ["Si", 0.6906, 0.6673, 0.1454], ["Ba", 0.7283, 0.1366, 0.3145], ["Ba", 0.556, 0.2866, 0.5402], ["Ba", 0.9811, 0.9442, 0.6972], ["O", 0.9701, 0.6745, 0.2071], ["O", 0.3555, 0.1134, 0.0148], ["O", 0.2168, 0.2497, 0.9264], ["Si", 0.6964, 0.1002, 0.9819], ["Ba", 0.156, 0.135, 0.3403], ["O", 0.3782, 0.3358, 0.3074], ["O", 0.8054, 0.1498, 0.959], ["Si", 0.4859, 0.8802, 0.8255], ["O", 0.6728, 0.5318, 0.7764], ["O", 0.7509, 0.7711, 0.0834], ["O", 0.0999, 0.584, 0.4416], ["O", 0.2801, 0.1829, 0.6755], ["Ba", 0.0013, 0.749, 0.9767], ["O", 0.6331, 0.6069, 0.0458], ["O", 0.7043, 0.968, 0.0174], ["O", 0.3949, 0.966, 0.7981], ["O", 0.0588, 0.04, 0.8621], ["Si", 0.1577, 0.8846, 0.4748], ["O", 0.5319, 0.1885, 0.3416], ["O", 0.1788, 0.3098, 0.5206], ["Si", 0.1759, 0.6846, 0.7734], ["Si", 0.9119, 0.3346, 0.235], ["O", 0.2692, 0.5006, 0.2074], ["O", 0.9524, 0.324, 0.0986], ["O", 0.8575, 0.7682, 0.748], ["O", 0.4494, 0.4371, 0.1159], ["O", 0.9874, 0.3707, 0.8849]]}, "run_times": ["r²SCAN and HSE06 on the channel's crystal in our DFT code (8 atoms): 40 s on 16 vCPUs (AMD EPYC).", "melt, quench and vibrations of the glass with PET-MAD, 6 runs (105 atoms): 1,019 to 1,570 s each on 4 vCPUs (AMD EPYC, Intel Xeon).", "r²SCAN relaxation of the glass in our DFT code, 6 runs (105 atoms): 133 to 418 s each on 16 vCPUs (AMD EPYC).", "levels of the glass in our DFT code, once with HSE06 and twice with dielectric-dependent PBE0, 6 runs (105 atoms): 228 to 705 s each on 16 vCPUs (AMD EPYC, Intel Xeon).", "melt and quench of the insulator on the channel with PET-MAD, 10 runs (224 atoms): 584 to 1,225 s each on 16 vCPUs (AMD EPYC, Intel Xeon).", "r²SCAN relaxation of the stack in our DFT code, 10 runs (224 atoms): 192 to 566 s each on 16 vCPUs (Intel Xeon)."]}